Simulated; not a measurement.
{"property": "segregation of a dopant, solute or vacancy to a planar fault", "host": "Pt", "host_structure": "fcc", "fault": "coherent twin boundary on (1 1 1)", "guest": "In on a site of Pt", "series": ["Guests on sites of Pt at the coherent twin boundary on (1 1 1) in fcc Pt"], "definition": "A segregation energy is that of the cell with the guest at a site, less that with it at the reference, 9.1 Å from the fault's middle. A negative one means that the fault binds the guest.", "method": "r²SCAN, with plane waves and PAW, in a fixed periodic cell of 192 sites, in which the faults lie 18 Å apart and the guest 9.7 Å from its images. The learned potential PET-MAD, which knows no charge, relaxed 15 starts, with the guest or its neighbours pushed off each site. r²SCAN relaxed every atom, from each ideal site, keeping each start's symmetry. The plane waves faded out smoothly about a cutoff of 570 eV, with Gaussian smearing of 0.2 eV, and energies are taken to zero width. It was relaxed on 4×4×1 k-points, and its energy is on 7×7×2. The DFT code's search for lower electronic states ran on each final structure, on the coarser mesh, and included magnetic ones. PBEsol and RPBE repeated the main sites as single points on r²SCAN's structures, at 330 and 330 eV. The structures were scaled by 0.994 for PBEsol and 1.013 for RPBE, which brings the pure host to that functional's own volume. There is no spin–orbit coupling, and no vibration or temperature. Neighbours are listed out to 3.40 Å, or to 1.22 times the nearest one's distance if that is more.", "known_errors": "No segregation energy has been checked directly. The changes that they imply in an intrinsic fault's energy missed their check against four measured alloys of Cu and Ag, with 5 to 10% of solute: all fell, as measured, but the median error was 75% (8 mJ/m²), and the three of Cu fell too far. Wider or longer cells, or denser k-meshes, moved the energies of ten substitutional solutes in nonmagnetic elemental metals by 0.005 eV (5%) on average, and at most by 0.02. Larger cells weren't tried in compounds. A search with three times the starts and no symmetry changed one of 13 cases drawn at random, none of them an interstitial, by over 0.01 eV. That was Ni in TiN, by 0.06, which can leave its site in several directions. A metal's expansion is an estimate, corrected by the finer mesh's stress and a guessed stiffness, and can differ by 0.05 Å from its relaxed structure's.", "segregation_energy_on_the_site_nearest_the_fault's_middle_eV": {"r2SCAN": -0.038, "PBEsol": -0.048, "RPBE": -0.045}, "agreement": "The methods agree on the sign. They span 0.01, or 23% of their mean size.", "lowest_site_near_the_fault": {"height_ang": -2.3, "segregation_energy_eV": {"r2SCAN": -0.069, "PBEsol": -0.069, "RPBE": -0.066}}, "sites": [{"height_ang": 0.0, "segregation_energy_eV": {"r2SCAN": -0.038, "PBEsol": -0.048, "RPBE": -0.045}, "r2SCAN": {"without_the_guest": {"stacking": "hexagonal", "neighbours_ang": "6 Pt at 2.787, 6 Pt at 2.808", "bader_charge_e": -0.01}, "neighbours_ang": "6 Pt at 2.801, 6 Pt at 2.813", "move_off_the_site_ang": 0.0, "bader_charge_e": 1.16, "segregation_on_the_coarser_mesh_eV": -0.031}}, {"height_ang": -2.3, "segregation_energy_eV": {"r2SCAN": -0.069, "PBEsol": -0.069, "RPBE": -0.066}, "r2SCAN": {"without_the_guest": {"stacking": "cubic", "neighbours_ang": "9 Pt at 2.786, 3 Pt at 2.808", "bader_charge_e": 0.0}, "neighbours_ang": "6 Pt at 2.795, 3 Pt at 2.808, 3 Pt at 2.821", "move_off_the_site_ang": 0.05, "bader_charge_e": 1.17, "segregation_on_the_coarser_mesh_eV": -0.063}}, {"height_ang": -4.57, "segregation_energy_eV": {"r2SCAN": -0.007}, "r2SCAN": {"without_the_guest": {"stacking": "cubic", "neighbours_ang": "12 Pt at 2.786", "bader_charge_e": 0.0}, "neighbours_ang": "9 Pt at 2.795, 3 Pt at 2.800", "move_off_the_site_ang": 0.0, "bader_charge_e": 1.17, "segregation_on_the_coarser_mesh_eV": -0.013}}, {"height_ang": -6.85, "segregation_energy_eV": {"r2SCAN": 0.001}, "r2SCAN": {"without_the_guest": {"stacking": "cubic", "neighbours_ang": "12 Pt at 2.787", "bader_charge_e": 0.0}, "neighbours_ang": "9 Pt at 2.796, 3 Pt at 2.800", "move_off_the_site_ang": 0.0, "bader_charge_e": 1.17, "segregation_on_the_coarser_mesh_eV": 0.0}}, {"height_ang": -9.12, "role": "the reference", "stands_at_eV": 0.0, "r2SCAN": {"without_the_guest": {"stacking": "cubic", "neighbours_ang": "12 Pt at 2.787", "bader_charge_e": 0.0}, "neighbours_ang": "6 Pt at 2.795, 6 Pt at 2.800", "move_off_the_site_ang": 0.0, "bader_charge_e": 1.17}}], "change_in_the_fault's_energy_for_each_percent_of_those_sites_mJ_per_m2": {"about": "It's an estimate for dilute guests spread at random, with no segregation. One part sums the energies on the 5 atomic planes of Pt nearest the fault, and is uncertain by about 0.6, from the reference alone. The other is from the fault's own stress, as each per cent changes the lattice by +0.074%, taken as alike along all axes.", "r2SCAN": -3.1, "its_parts": {"from_the_sites": -4.5, "from_the_lattice": 1.5}}, "relaxation_volume_at_the_reference_from_the_cell's_pressure_r2SCAN_ang3": 3.4, "clean_fault_r2SCAN": {"energy_mJ_per_m2": 163, "expansion_along_the_normal_ang": 0.04, "volume_for_each_site_ang3": 15.34}, "perfect_crystal_r2SCAN": {"space_group": "Fm-3m (225)", "unstrained_cell_to_which_the_indices_refer": {"a_ang": 3.942, "b_ang": 3.942, "c_ang": 3.942, "alpha": 90.0, "beta": 90.0, "gamma": 90.0}, "bulk_modulus_at_fixed_shape_and_sites_GPa": 271}, "structures_r2SCAN": {"about": "The atoms are those nearest the guest, in Å from it, with z along the fault's normal.", "cell_ang": [[8.361, -4.827, 0.0], [0.0, 9.655, 0.0], [0.0, 0.0, 36.49]], "at_a_height_of_0.0_ang": ["In 0.000 0.000 0.000", "Pt 1.398 2.428 0.000", "Pt 2.801 -0.003 0.000", "Pt -1.403 -2.424 0.000", "Pt 1.403 -2.424 0.000", "Pt -2.801 -0.003 0.000", "Pt -1.398 2.428 0.000", "Pt -1.398 0.807 -2.303", "Pt -1.398 0.807 2.303", "Pt 0.000 -1.615 -2.303", "Pt 0.000 -1.615 2.303", "Pt 1.398 0.807 -2.303", "Pt 1.398 0.807 2.303", "Pt -2.793 -1.612 -2.304", "Pt -2.793 -1.612 2.304", "Pt 2.793 -1.612 -2.304", "Pt 2.793 -1.612 2.304", "Pt 0.000 3.225 -2.304", "Pt 0.000 3.225 2.304", "Pt 4.176 2.411 0.000", "Pt 0.000 -4.822 0.000", "Pt -4.176 2.411 0.000", "Pt 4.178 0.802 -2.308", "Pt 4.178 0.802 2.308", "Pt -2.783 3.217 -2.308", "Pt -2.783 3.217 2.308", "Pt -1.394 -4.019 -2.308", "Pt -1.394 -4.019 2.308", "Pt 1.394 -4.019 -2.308", "Pt 1.394 -4.019 2.308"], "at_the_reference": ["In 0.000 0.000 0.000", "Pt 1.397 2.420 0.000", "Pt 2.795 0.000 0.000", "Pt -1.397 -2.420 0.000", "Pt 1.397 -2.420 0.000", "Pt -2.795 0.000 0.000", "Pt -1.397 2.420 0.000", "Pt 1.399 0.807 -2.287", "Pt -1.399 -0.807 2.287", "Pt 1.399 -0.807 2.287", "Pt 0.000 -1.615 -2.287", "Pt 0.000 1.615 2.287", "Pt -1.399 0.807 -2.287", "Pt 2.794 1.613 2.280", "Pt -2.794 -1.613 -2.280", "Pt 0.000 -3.226 2.280", "Pt 2.794 -1.613 -2.280", "Pt -2.794 1.613 2.280", "Pt 0.000 3.226 -2.280", "Pt -4.177 -0.800 2.280", "Pt 2.782 3.217 -2.280", "Pt -2.782 -3.217 2.280", "Pt 4.177 0.800 -2.280", "Pt -1.395 -4.018 -2.280", "Pt 2.782 -3.217 2.280", "Pt 1.395 -4.018 -2.280", "Pt 4.177 -0.800 2.280", "Pt -4.177 0.800 -2.280", "Pt -1.395 4.018 2.280", "Pt -2.782 3.217 -2.280"]}, "run_times": ["r²SCAN relaxation of the perfect crystal, in the DFT code (1 atoms): 16 s on 8 vCPUs (AMD EPYC).", "r²SCAN relaxation of a fault, with single points of it and of the perfect crystal, in the DFT code, in which at least one calculation stopped for want of memory (16 atoms): 1,510 s on 16 vCPUs (Intel Xeon).", "a search of a guest's sites and forms on the learned potential PET-MAD (192 atoms): 70 s on 16 vCPUs (AMD EPYC).", "r²SCAN runs of the wide cell without a guest, in the DFT code (192 atoms): 197 s on 16 vCPUs (Intel Xeon 6975P-C).", "r²SCAN runs of the wide cell without a guest, in the DFT code (192 atoms): 38 s on one H100.", "r²SCAN relaxation and single point of a guest at one site, in the DFT code, 2 runs (192 atoms): 89 to 90 s each on one H100.", "r²SCAN relaxation and single point of a guest at one site, in the DFT code, 3 runs (192 atoms): 3,095 to 3,434 s each on 32 vCPUs (AMD EPYC, AMD EPYC 9755, Intel Xeon).", "PBEsol search for the perfect crystal's volume, in the DFT code (1 atoms): 5 s on 8 vCPUs (AMD EPYC).", "PBEsol single points on r²SCAN's structures, in the DFT code, 3 runs (192 atoms): 822 to 1,768 s each on 16 vCPUs (AMD EPYC 9755, Intel Xeon, Intel Xeon 6975P-C).", "RPBE search for the perfect crystal's volume, in the DFT code (1 atoms): 5 s on 8 vCPUs (AMD EPYC).", "RPBE single points on r²SCAN's structures, in the DFT code, 3 runs (192 atoms): 978 to 1,214 s each on 16 vCPUs (AMD EPYC 9755, Intel Xeon)."]}